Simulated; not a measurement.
{"formula": "InVO4", "space_group": "P2/c", "property": "point defect", "of": {"defect": "Cl on O's site", "site": ["O", "4g", 0.2515, 0.1235, 0.611]}, "method": {"name": "r²SCAN supercell at one k-point, searched from several starting structures in PBEsol, relaxed in VASP, given its energies by single points in our DFT code, corrected for its size, and set against HSE06's band edges", "program": "VASP 6.6.1 for the supercells' structures, with our DFT code for their energies, our DFT code for the band edges and the permittivity, and pydefect 0.10.1 for the correction", "known_error": "Twenty donors' levels were 0.15 eV from measured ones on average, but the seven deeper than 0.1 eV were 0.4 off and the worst 1.4; formation energies were 0.5 eV off for Schottky and Frenkel pairs, nearly all in halides, and a like calculation of neutral oxygen vacancies was 0.8 eV off. All those tests but the oxygen vacancies' had VASP's energies for the supercells, and not our DFT code's. The cells weren't relaxed again in our DFT code, which would usually change the energies only slightly. A capture's relaxation and emission peak are more sensitive to that."}, "notes": ["Only the nearest neighbours are listed, so longer bonds may be left out. In such a compound of V, HSE06's gap may be too wide as well as too narrow, and the levels' depths err with it. The edges' error also passes into the formation energies of charged states, and of those with a shallow or localised carrier.", "The remaining notes are on the crystal's structure and ground state.", "A real form can lie above another if it is made at high pressure or temperature. DFT can also misrank two forms, as r²SCAN puts rutile above anatase, and hcp Co above bcc.", "The gap in r²SCAN is typically 20 to 30% too narrow, by our tests."], "caution": "Some of these results are doubtful; see the notes after them.", "structure": {"cell": {"a": 4.737, "b": 5.632, "c": 4.942, "beta": 92.15}, "sites": [["In", "2e", 0, 0.2005, 0.25], ["V", "2f", 0.5, 0.6809, 0.25], ["O", "4g", 0.2515, 0.1235, 0.611], ["O", "4g", 0.2897, 0.4032, 0.0441]], "relaxed_in": "r²SCAN", "starting_structure": "a calculated one from the Materials Project"}, "values": {"host_band_gap_eV": 3.04, "stable_charges": [1, 0], "further_charges_may_be_stable": true, "transition_levels": [{"charges": "+1/0", "above_valence_band_eV": 2.57, "below_conduction_band_eV": 0.46, "kind": "electron localised at the defect"}], "formation_energy_with_fermi_level_at_valence_band_top_eV": {"+1": -0.7, "0": 1.88}, "formation_energy_with_fermi_level_in_mid_gap_eV": 0.82, "growth_for_these_energies": {"favours_the_defect": "most", "chemical_potentials_from_elements_at_0_K_eV": {"Cl": -1.24, "O": -1.77}, "in_equilibrium_with": ["the phases into which the crystal would decompose, in its place", "solid In₂O₃ from the Materials Project", "solid InV₃O₉ from Alexandria", "solid V₆O₁₃ from the Materials Project", "solid InOCl from the Materials Project"]}, "unpaired_electrons": {"+1": 0, "0": 1}, "capture_of_a_carrier": {"charge_before": 0, "captures": "hole", "zero_phonon_line_eV": 2.57, "relaxation_energy_eV": 0.61, "mean_phonon_energy_meV": 68, "huang_rhys_factor": 8.9, "classical_barrier_to_nonradiative_capture_eV": 1.59, "emission_peak_if_radiative_eV": 1.97, "emission_width_at_300_K_eV": 0.51}}, "ground_state": {"method": "r²SCAN", "program": "our DFT code", "energy_above_hull_meV_per_atom": 57, "magnetic_order": "none"}, "notes_on_the_results": {"notes": ["Charges from +1 to −1 were calculated, in a supercell of 96 atoms whose images lie 11.0 Å apart. There, at one mean-value k-point, away from Γ, VASP relaxed ten defect structures with PBEsol, and then, with r²SCAN, the best at each charge that the defect held. A relaxation stops, often at its first step in the second functional, once it is predicted to gain under 4 meV more in the first or 8 meV in the second, and that gain is counted. One that runs out of steps may have up to 50 meV left. The size correction (after Kumagai and Oba) uses a static permittivity of 19 to 47 by axis. Of two sites it is on the one that is lowest at a charge of +1, by 0.22 eV in PBEsol. Its other charges were started only there, and on another site its levels may differ.", "Aligned by the mean electrostatic potential, HSE06's valence-band top lies 0.66 eV below r²SCAN's, and its conduction-band bottom 0.43 eV above r²SCAN's, whose gap is 1.94 eV with the supercell's settings. Unless it is said below, a deep level stays put while those edges move, so its depth changes by that edge's shift.", "The formation energies and levels are from single points in our DFT code with r²SCAN, at the same k-point, on the structures that VASP relaxed: the perfect cell's and the defect's at a charge of +1, and also as the trapped electron distorts it. The elements' energies are our DFT code's too, as the chemical potentials are. The structures, the spins, the orbitals that decide which states count and the relaxation that follows a capture are VASP's. So are r²SCAN's own gap and band edges above, and the energy by which the perfect crystal traps a carrier, which therefore compares only roughly with the energies here.", "At the level (+1/0) the electron is localised on a single V (one with 1 Cl and 5 O neighbours). Its energy is taken from the orbital that it fills, in the distorted cell with that orbital empty, since r²SCAN would spread it out, and moves with the conduction-band bottom from r²SCAN to HSE06. It isn't known whether the defect can turn negative, since no starting structure put a second electron into the first one's distortion.", "At a charge of +1, it has 1 V at 2.34 Å, 2 In at 2.42 to 2.50 Å and 4 O at 2.74 to 2.85 Å, where O had 1 V at 1.73 Å, 2 In at 2.15 to 2.30 Å and 4 O at 2.68 to 2.84 Å. At a charge of 0 the defect has the localised electron. 73% of its orbital is on one V, with 6% on another V and 6% on one O nearby. The first V's 5 bonds to O, of 1.74 to 2.02 Å, lengthen by between 0.00 and 0.12 Å, and its bond to Cl, of 2.34 Å, shortens by 0.04 Å.", "These energies put the crystal 12 meV per atom above its competing phases of other formulas, which is within the functional's error, so it is taken as level with them, which narrows the chemical potentials' range or fixes them.", "At a charge of 0 the defect can capture a hole from the valence-band top, which frees 2.57 eV. The atoms then move, by 2.0 amu^½ Å in mass-weighted distance, and give 0.61 eV to phonons, so the emission peaks at 1.97 eV. Of that relaxation, 0.23 eV is the correction for the cell's size, mostly for the ions' polarisation beyond it. The motion and its forces are only those within the cell. By the forces that set off that motion, the phonons' mean energy is 68 meV, and so the Huang–Rhys factor is 8.9. That makes the band 0.48 eV wide at half its height in the cold, and 0.51 eV at 300 K. The two states' parabolas cross 1.6 eV up, which is the classical barrier to capture without light. Any error in HSE06's gap passes into these energies. Stiff modes rule the phonons' mean energy, so the Huang–Rhys factor is a lower bound. The hole is taken from its band's edge, though by this method it first traps itself in this crystal, by perhaps 0.20 eV, which would lower the zero-phonon line by as much. In our tests in GaN, this method's emission peaks were 0.15 to 0.9 eV too low.", "At a charge of −1 the extra electrons spread widely from each of the search's usual starting structures that settled in PBEsol, whose conduction band lies too low. So three distorted starting structures were relaxed again at a k-point where that band lies 0.07 eV higher. None gave a settled structure with those electrons localised in the gap. A DX centre isn't ruled out.", "Cl₂ and O₂ are taken as no richer than at 1000 K and 1 bar, and all else is at 0 K. With the Fermi level less than 0.70 eV above the valence-band top its energy is below zero, so it would form until it had pushed the Fermi level back. The supercell's shape and volume were held, and the strain around this Cl reaches its images, so the formation energies may be too high or too low.", "The remaining notes are on the crystal's structure and ground state.", "The crystal lies 57 meV per atom above another structure of this formula, a measured one (COD 2106117) in space group Cmcm."]}, "run_times": {"this_property": ["Our DFT code, r²SCAN single point, 4 runs: from 10 s (12 atoms, 72 k-points) to 88 s (96 atoms, 1 k-point, charged cell) on 4 vCPUs, summing to 4.1 min.", "Our DFT code, HSE06 single point with band energies (12 atoms, 72 k-points, bands at 2 k-points): 41 s on 16 vCPUs (AMD EPYC).", "Our DFT code, r²SCAN single point with band energies, 2 runs (12 atoms, 160 k-points): 9 s (bands at 4 k-points) and 13 s (bands at 18 k-points) on 4 vCPUs.", "Our DFT code, r²SCAN DFPT Γ-point phonons, permittivity and Born charges with their ground state (12 atoms, 108 k-points, further k-points of its own for the field's response): 29 s on 16 vCPUs (AMD EPYC).", "pydefect, finite-size charge corrections, 13 runs: 1 to 3 s each on 4 vCPUs, summing to 28 s.", "Its runs, timed or not, include those on the perfect crystal, and any on an element, but not those behind its hull of competing phases."]}}